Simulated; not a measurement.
{"formula": "Ba3Sr3Ge4", "space_group": "Amm2", "property": "orbital make-up of the electronic states", "method": {"name": "r²SCAN, with Löwdin's projections of the states", "program": "our DFT code", "known_error": "In our tests on 61 crystals, our DFT code and VASP agreed within 0.05 eV on a centre and 1 point on a share nine times in ten, but another choice of orbitals often changes a share by 10 to 60% of itself, and typically moves a centre by 0.1 eV, or by 0.3 for an early metal's d and 0.7 for a metal's p."}, "notes": ["Our DFT code projects the states on free atoms' orbitals, made orthogonal by Löwdin's method, and our own script averages over energy, so counts and shares are approximate.", "A shell's centre is the mean energy of the middle 80% of its filled states, over all its element's atoms, and its marks are the means around their 10% and 90% points. Its count includes its share of the bonds, so a formally empty shell has one too.", "Energies are from the Fermi level, and states are counted down to −17 eV. A shell may have gaps between its marks, so its centre is a mean and needn't be a level. Weight in a distant band can pull a mark far out, and the centre too.", "Densities of states are of both spins, and are converged to about 5%, except beside narrow peaks and in dips. Those at the Fermi level are averaged over about 0.1 eV, so beside a steep edge they take in its tail.", "The rest of the states lies in shells that aren't named, such as most elements' outer s, or in no orbital, as between the atoms. Most metals' empty p shells aren't projected on, so their neighbours' counts and shares take in part of that weight.", "The empty d shells of Ba and Sr are projected on for the shares, and not for the counts.", "The d shells of Ba and Sr are wide enough to take in part of the neighbours' states, so their weight at the Fermi level can be too high.", "These states are calculated without spin–orbit coupling, which would split Ba 5p."], "caution": "The crystal's structure or ground state is in some doubt; see the notes after the results.", "structure": {"cell": {"a": 4.983, "b": 11.906, "c": 11.721}, "sites": [["Ba", "2a", 0, 0, 0], ["Ba", "4d", 0, 0.1695, 0.3318], ["Sr", "2a", 0, 0, 0.6567], ["Sr", "4e", 0.5, 0.2491, 0.5811], ["Ge", "2b", 0.5, 0, 0.224], ["Ge", "2b", 0.5, 0, 0.4451], ["Ge", "4e", 0.5, 0.1055, 0.824]], "relaxed_in": "r²SCAN", "starting_structure": "a calculated one from the Alexandria database"}, "values": {"filled_shells": {"Ba 5p": {"electrons_per_atom": 6.0, "centre_eV": -13.72, "lower_mark_eV": -13.9, "upper_mark_eV": -13.5}, "Ge 4s": {"electrons_per_atom": 1.7, "centre_eV": -7.51, "lower_mark_eV": -9.0, "upper_mark_eV": -5.5}, "Ge 4p": {"electrons_per_atom": 3.8, "centre_eV": -1.31, "lower_mark_eV": -3.8, "upper_mark_eV": -0.3}}, "states_at_the_fermi_level_per_eV_per_atom": 0.84, "mean_states_per_eV_per_atom_in_ranges_from_the_fermi_level": {"−1.5 to 0 eV": 0.85, "−0.3 to 0 eV": 0.87, "0 to 0.3 eV": 0.63, "0 to 1.5 eV": 0.47}, "shares_at_the_fermi_level_percent": {"Ge 4p": 50, "Ba 5d": 23, "Sr 4d": 20, "the rest": 6}, "states_at_the_fermi_level_per_eV_per_atom_of_its_element": {"Ba 5d": 0.65, "Sr 4d": 0.56, "Ge 4s": 0.008, "Ge 4p": 1.05}}, "ground_state": {"method": "r²SCAN", "program": "our DFT code", "energy_above_hull_meV_per_atom": 88, "magnetic_order": "antiferromagnetic"}, "notes_on_the_results": {"notes": ["Within 1.5 eV of the Fermi level the density of states, per eV and atom and averaged over about 0.1 eV, is highest (1.14) at the upper end of that range. Within 1.5 eV of the Fermi level it is lowest (0.10) at +0.40 eV.", "The remaining notes are on the crystal's structure and ground state.", "Only some starts reach its moments, and DFT often gives such a metal moments that the real one lacks, so this one's may not be real."]}, "run_times": {"this_property": ["Our DFT code, r²SCAN single point with density of states, 2 runs (20 atoms, 100 k-points, 448-point k-mesh for the density of states, spin-polarised): 6.0 to 9.8 min each on 16 vCPUs.", "Of these, the runs added for the analysis of the shells (methods run: r²SCAN) used 2.6 vCPU-hours.", "Of these, the runs added for the analysis of the Fermi level (methods run: r²SCAN) used 96 vCPU-minutes.", "A calculation may also rest on runs that weren't added for it."]}}